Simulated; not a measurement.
{"formula": "Rh2CuBi", "space_group": "Fm-3m", "property": "Bader charges", "method": {"name": "r²SCAN, with Bader's analysis of the density", "program": "our DFT code", "known_error": "In our tests on over 100 crystals, our DFT code's and VASP's mean charges of an element differed by 0.01 e in the median, and by about 0.3 e at most, in perchlorates, where our DFT code's match a calculation with all the electrons."}, "notes": ["A Bader charge is not an oxidation state: in a salt it's usually smaller, and in an alloy it also counts how the atoms share the space.", "Our own script averages the atoms' charges, and gives any maximum of the density on a bond between two like atoms of a non-metal or metalloid to those atoms.", "Electrons between the atoms, as in an electride, count as an atom's unless the density has a maximum there.", "The values leave out spin–orbit coupling."], "caution": "The crystal's structure or ground state is in some doubt; see the notes after the results.", "values": {"mean_charges_e": {"Rh": -0.39, "Cu": 0.19, "Bi": 0.6}, "mean_basin_volumes_Å3": {"Rh": 16.6, "Cu": 11.8, "Bi": 17.6}}, "structure": {"cell": {"a": 6.304}, "sites": [["Rh", "8c", 0.25, 0.25, 0.25], ["Cu", "4a", 0, 0, 0], ["Bi", "4b", 0.5, 0.5, 0.5]], "relaxed_in": "r²SCAN", "starting_structure": "a calculated one from the Alexandria database"}, "ground_state": {"method": "r²SCAN", "program": "our DFT code", "energy_above_hull_meV_per_atom": 102, "magnetic_order": "ferromagnetic", "kind_of_order_is_decided_in_this_method": false}, "notes_on_the_results": {"notes": ["The remaining notes are on the crystal's structure and ground state.", "The magnetic order is undecided, since the lowest states are too close to rank with confidence. DFT often gives a metal weak moments that the real one lacks, so this one's may not be real."]}, "run_times": {"this_property": ["Our DFT code, r²SCAN single point with Bader charges (4 atoms, 15×15×15 k-mesh, spin-polarised): 37 s on 4 vCPUs (AMD EPYC)."]}}